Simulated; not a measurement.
{"formula": "LaMgMnSi2", "space_group": "I-4m2", "property": "Bader charges", "method": {"name": "r²SCAN, with Bader's analysis of the density", "program": "our DFT code", "known_error": "In our tests on over 100 crystals, our DFT code's and VASP's mean charges of an element differed by 0.01 e in the median, and by about 0.3 e at most, in perchlorates, where our DFT code's match a calculation with all the electrons."}, "notes": ["A Bader charge is not an oxidation state: in a salt it's usually smaller, and in an alloy it also counts how the atoms share the space.", "Our own script averages the atoms' charges, and gives any maximum of the density on a bond between two like atoms of a non-metal or metalloid to those atoms.", "Electrons between the atoms, as in an electride, count as an atom's unless the density has a maximum there.", "The remaining notes are on the crystal's structure and ground state.", "r²SCAN can give a metal moments that are too large, or that the real one lacks, and can choose the wrong order."], "structure": {"cell": {"a": 4.26, "c": 10.998}, "sites": [["La", "2a", 0, 0, 0], ["Mg", "2c", 0, 0.5, 0.25], ["Mn", "2d", 0, 0.5, 0.75], ["Si", "4e", 0, 0, 0.3889]], "relaxed_in": "r²SCAN", "starting_structure": "a calculated one from the Open Quantum Materials Database"}, "values": {"mean_charges_e": {"La": 1.42, "Mg": 1.55, "Mn": 0.24, "Si": -1.61}, "mean_basin_volumes_Å3": {"La": 22.7, "Mg": 5.9, "Mn": 16.9, "Si": 27.1}}, "ground_state": {"method": "r²SCAN", "program": "our DFT code", "energy_above_hull_meV_per_atom": 21, "magnetic_order": "ferromagnetic"}, "run_times": {"this_property": ["Our DFT code, r²SCAN single point with Bader charges (5 atoms, 864 k-points, spin-polarised): 52 s on 4 vCPUs (Intel Xeon)."]}}